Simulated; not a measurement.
{"formula": "NiV2O6", "space_group": "Amm2", "property": "altermagnetism and spin splitting", "method": {"name": "r²SCAN+U (U = 2.4 eV on Ni and 1 eV on V)", "program": "dft", "known_error": "Its classing of a given order agreed with a second analysis for all 137 antiferromagnets in our tests, so it is as sure as the calculated order and structure."}, "notes": ["The remaining notes are on the crystal's structure and ground state.", "In our tests on oxides of divalent Mn or Ni, the gap in r²SCAN with a U was mostly too narrow, by up to 1.8 eV.", "r²SCAN+U can choose the wrong magnetic order, or give one to a crystal that really has none."], "caution": "The crystal's structure or ground state is in some doubt; see the notes after the results.", "values": {"is_altermagnet": false, "largest_spin_moment_within_a_sphere_μB": 1.67}, "structure": {"cell": {"a": 5.146, "b": 5.434, "c": 9.304}, "sites": [["Ni", "2a", 0, 0, 0], ["V", "2a", 0, 0, 0.384], ["V", "2b", 0.5, 0, 0.5135], ["O", "2a", 0, 0, 0.2083], ["O", "2b", 0.5, 0, 0.6821], ["O", "8f", 0.2428, 0.2218, 0.4513]], "relaxed_in": "r²SCAN+U (U = 2.4 eV on Ni and 1 eV on V)", "starting_structure": "a calculated one from the Alexandria database"}, "ground_state": {"method": "r²SCAN+U", "program": "dft", "energy_above_hull_meV_per_atom": 99, "magnetic_order": "antiferromagnetic"}, "notes_on_the_results": {"notes": ["In the calculated order, spins are opposed in all of the Ni–Ni pairs at 5.15 Å and in half at 5.39 Å. The real crystal's pattern can be another.", "It isn't an altermagnet, since a translation takes one spin's atoms to the other's, which makes the two spins' bands the same at every k-point. None of the orders that were searched is one.", "The remaining notes are on the crystal's structure and ground state.", "Another structure of this formula, a measured one (COD 2002496) in space group P-1, lies 99 meV per atom below the crystal."]}}